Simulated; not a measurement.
{"formula": "AmVO4", "space_group": "Fddd", "property": "electric field gradients and quadrupole couplings", "method": {"name": "r²SCAN", "program": "dft", "known_error": "In our tests on 74 crystals, none a known magnet or with a U, 83 quadrupole couplings lay typically 10% from the measured ones, but small ones can be far off, and in four salts with nearly degenerate d orbitals Fe's Mössbauer splittings were mostly 1.6 to 3 times too large."}, "notes": ["The gradients are for atoms at rest. Vzz is the tensor's principal value of largest size. A coupling is the size of eQVzz/h, for the isotope's tabulated quadrupole moment Q (Stone, IAEA, INDC(NDS)-0833, 2021).", "Spin–orbit coupling is left out, which can move the gradients at and beside Am. In our tests it moved some heavy elements' by next to nothing, and Bi's in Bi₂Se₃ by over half.", "The gradients are those of the magnetic state, whose order, uneven filling of the orbitals or slight distortion can give a site a gradient or an asymmetry that the structure's symmetry forbids. Where it makes a site's atoms differ, the largest is given. An NQR line leaves out the hyperfine field of that order, which would split it.", "The remaining notes are on the crystal's structure and ground state.", "Nearly all the compounds of Am from which the hull is built are copies of like elements' compounds, so a missing competing phase is likelier than usual.", "A partly filled 5f shell has several states in r²SCAN, and a calculation can end in one that is up to 0.1 eV per atom above the lowest, with another gap and another ranking of the magnetic orders. In our tests against measurement, r²SCAN bound trivalent americium too weakly, by about 0.8 eV for each Am atom, and tetravalent by 0.4. So it can make americium divalent where it really isn't.", "The ground state's moments on americium are the spins alone, without the orbital moments that spin–orbit coupling brings. In trivalent americium, the usual kind, the orbital moment cancels the spin, so americium may really have no moment.", "r²SCAN puts the filled 5f levels of americium too high and the empty ones too low, so the real gap may be much wider than r²SCAN's, as it was by 1.5 to 2 eV in our tests of three dioxides.", "With spin–orbit coupling a gap in r²SCAN is usually too narrow, so it needn't be nearer the real one than the gap without.", "r²SCAN can choose the wrong magnetic order, or give one to a crystal that really has none."], "caution": "Some of these results are doubtful; see the notes after them.", "values": {"sites": {"Am": {"Vzz_1e21_V_per_m2": null}, "V": {"Vzz_1e21_V_per_m2": -3.96, "asymmetry": 0.3, "Vzz_axis": "along a", "isotope": "51V", "quadrupole_coupling_size_MHz": 4.98, "highest_NQR_line_MHz": 1.06}, "O": {"Vzz_1e21_V_per_m2": 2.08, "asymmetry": 0.7, "isotope": "17O", "quadrupole_coupling_size_MHz": 1.28, "highest_NQR_line_MHz": 0.357}}}, "structure": {"origin_choice": 2, "cell": {"a": 6.418, "b": 10.212, "c": 10.437}, "sites": [["Am", "8a", 0.125, 0.125, 0.125], ["V", "8b", 0.125, 0.125, 0.625], ["O", "32h", 0.0446, 0.2825, 0.9637]], "relaxed_in": "r²SCAN", "starting_structure": "a guess, made by putting other elements into another crystal's structure, with its cell estimated from like compounds, by learned potentials and a fit to DFT's volumes"}, "ground_state": {"method": "r²SCAN", "program": "dft", "energy_above_hull_meV_per_atom": 0, "magnetic_order": "antiferromagnetic"}, "notes_on_the_results": {"notes": ["In 10²¹ V/m², Vzz comes out as −10.2 (asymmetry 0.95) at Am. That isn't given as a value, since the f shell may be partly filled, and this calculation can't be relied on for which of its orbitals are filled.", "By Löwdin's projections, V's d orbitals hold 3.27 electrons, and dxy + dx²−y² − (dxz + dyz)/2 − dz² is −0.02, with z along the axis of Vzz. These counts move charge from anions to cations, so they compare only between sites with like neighbours, and to about 0.03 electron. A positive imbalance makes Vzz more positive, but uneven p orbitals, which aren't counted, often outweigh it.", "Where the asymmetry is near 1, Vzz's sign and axis say little."]}, "run_times": {"this_property": ["r²SCAN single point with electric field gradients (12 atoms, 6×6×6 k-mesh, spin-polarised): 84 s on 4 vCPUs (Intel Xeon).", "r²SCAN single point (12 atoms, 6×6×6 k-mesh, spin-polarised): 88 s on 4 vCPUs (Intel Xeon).", "Together these used 11 vCPU-minutes."]}}